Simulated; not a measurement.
{"formula": "Sr2Pt4GaSb3", "space_group": "P-4m2", "property": "electric field gradients and quadrupole couplings", "method": {"name": "r²SCAN", "program": "our DFT code", "known_error": "In our tests on 74 crystals, 83 quadrupole couplings of various elements lay typically 10% from the measured ones, and within 25% four times in five, though small ones can be far off."}, "notes": ["The gradients are for atoms at rest. Vzz is the tensor's principal value of largest size. A coupling is the size of eQVzz/h, for the isotope's tabulated quadrupole moment Q (Stone, IAEA, INDC(NDS)-0833, 2021). A site's number counts its element's sites in the structure's order. The gradients are calculated with harder PAW data than usual, which can change the gradients at elements other than Pt by about a tenth.", "Spin–orbit coupling is left out, which can move the gradients at and beside Pt and Sb. In our tests it moved some heavy elements' by next to nothing, and Bi's in Bi₂Se₃ by over half."], "caution": "Some of these results are doubtful; see the notes after them.", "values": {"sites": {"Sr": {"Vzz_1e21_V_per_m2": -0.93, "asymmetry": 0.16, "isotope": "87Sr", "quadrupole_coupling_size_MHz": 6.89, "highest_NQR_line_MHz": 1.15}, "Ga": {"Vzz_1e21_V_per_m2": -3.48, "asymmetry": 0.0, "isotope": "69Ga", "quadrupole_coupling_size_MHz": 14.4, "highest_NQR_line_MHz": 7.2}, "Sb1": {"Vzz_1e21_V_per_m2": -10.6, "asymmetry": 0.0, "isotope": "121Sb", "quadrupole_coupling_size_MHz": 140, "highest_NQR_line_MHz": 41.9}, "Sb2": {"Vzz_1e21_V_per_m2": 2.42, "asymmetry": 0.81, "isotope": "121Sb", "quadrupole_coupling_size_MHz": 31.7, "highest_NQR_line_MHz": 8.65}}}, "structure": {"cell": {"a": 4.604, "c": 10.556}, "sites": [["Sr", "2g", 0, 0.5, 0.2496], ["Pt", "1a", 0, 0, 0], ["Pt", "1b", 0.5, 0.5, 0], ["Pt", "2g", 0, 0.5, 0.6188], ["Ga", "1c", 0.5, 0.5, 0.5], ["Sb", "1d", 0, 0, 0.5], ["Sb", "2g", 0, 0.5, 0.8698]], "relaxed_in": "r²SCAN", "starting_structure": "a calculated one from the Alexandria database"}, "ground_state": {"method": "r²SCAN", "program": "our DFT code", "energy_above_hull_meV_per_atom": 28, "magnetic_order": "none"}, "notes_on_the_results": {"notes": ["At Pt2, a coarser mesh of k-points changes the gradient by 25%.", "By Löwdin's projections, Pt1's d orbitals hold 9.15 electrons, and dxy + dx²−y² − (dxz + dyz)/2 − dz² is +0.02, with z along the axis of Vzz; Pt2's d orbitals hold 9.15 electrons, and dxy + dx²−y² − (dxz + dyz)/2 − dz² is +0.01, with z along the axis of Vzz; Pt3's d orbitals hold 9.06 electrons, and dxy + dx²−y² − (dxz + dyz)/2 − dz² is +0.03, with z along the axis of Vzz. These counts move charge from anions to cations, so they compare only between sites with like neighbours, and to about 0.03 electron. A positive imbalance makes Vzz more positive, but uneven p orbitals, which aren't counted, often outweigh it.", "The gradient at Pt1, Pt2 and Pt3 is what is left of large parts that cancel. In our repeats of gradients over 0.3 × 10²¹ V/m² that passed our other checks, our DFT code's and VASP's sizes differed by over a quarter at 3 of 36 sites of Pd and 12 of 55 of Pt.", "At Sr, Ga, Sb1 and Sb2, a coarser mesh of k-points may change the gradient by up to a quarter, or by 0.04 × 10²¹ V/m² where it is small.", "Where the asymmetry is near 1, Vzz's sign and axis say little."]}, "run_times": {"this_property": ["Our DFT code, r²SCAN single point with electric field gradients (10 atoms, 1,800 k-points, 800 eV cutoff): 86 s on 16 vCPUs (AMD EPYC).", "Our DFT code, r²SCAN single point with electric field gradients (10 atoms, 784 k-points, 800 eV cutoff): 2.9 min on 4 vCPUs (AMD EPYC).", "Our DFT code, r²SCAN single point (10 atoms, 384 k-points): 44 s on 4 vCPUs (AMD EPYC).", "Together these used 38 vCPU-minutes."]}}